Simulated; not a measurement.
{"formula": "MgAg6Au5", "space_group": "C2/m", "property": "Bader charges", "method": {"name": "r²SCAN, with Bader's analysis of the density", "program": "our DFT code", "known_error": "In our tests on over 100 crystals, our DFT code's and VASP's mean charges of an element differed by 0.01 e in the median, and by about 0.3 e at most, in perchlorates, where our DFT code's match a calculation with all the electrons."}, "notes": ["Sites are numbered by element in the order of the structure's list, and are given only where an element's atoms differ by 0.05 e or more.", "A Bader charge is not an oxidation state: in a salt it's usually smaller, and in an alloy it also counts how the atoms share the space.", "Our own script averages the atoms' charges, and gives any maximum of the density on a bond between two like atoms of a non-metal or metalloid to those atoms.", "Electrons between the atoms, as in an electride, count as an atom's unless the density has a maximum there.", "The values leave out spin–orbit coupling."], "values": {"mean_charges_e": {"Mg": 1.62, "Ag": 0.04, "Au": -0.37}, "charges_of_unlike_sites_e": {"Au1": -0.19, "Au2": -0.36, "Au3": -0.48}, "mean_basin_volumes_Å3": {"Mg": 5.8, "Ag": 17.1, "Au": 20.0}}, "structure": {"cell": {"a": 9.734, "b": 8.668, "c": 5.017, "beta": 100.27}, "sites": [["Mg", "2a", 0, 0, 0], ["Ag", "4i", 0.2527, 0, 0.7511], ["Ag", "8j", 0.2486, 0.3336, 0.7503], ["Au", "2d", 0, 0.5, 0.5], ["Au", "4g", 0, 0.3272, 0], ["Au", "4h", 0, 0.1626, 0.5]], "relaxed_in": "r²SCAN", "starting_structure": "a calculated one from the Alexandria database"}, "ground_state": {"method": "r²SCAN", "program": "our DFT code", "energy_above_hull_meV_per_atom": 36, "magnetic_order": "none"}, "run_times": {"this_property": ["Our DFT code, r²SCAN single point with Bader charges (12 atoms, 432 k-points): 11 s on 16 vCPUs (AMD EPYC)."]}}